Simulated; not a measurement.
{"formula": "LaNi4Cu", "space_group": "P-6m2", "property": "magnetocrystalline anisotropy and orbital moments", "method": {"name": "r²SCAN with spin–orbit coupling, in the projected form, by second variation, summed by tetrahedra, without the spins' canting", "program": "dft", "known_error": "On 20 ferromagnetic metals in our tests, given their measured structures and orders, it had the measured easy direction for 16 and the anisotropy constant within a factor of two for 10, but another order can reverse its sign. r²SCAN has no unique form for spins that can tilt. On 60 random magnets with small cells, in the DFT code but with smearing, older PAW data and coarser k-meshes, the spin–orbit part in its multicollinear form, which we trust less, differed from the projected form's by a median of 21%, and had the other sign for 6."}, "notes": ["The anisotropy is for 0 K, and includes the dipolar energy. We haven't tested the orbital moments against measurements.", "An element's sites are numbered as they come in the structure."], "caution": "The crystal's structure or ground state is in some doubt; see the notes after the results.", "values": {"anisotropy_constant_MJ_per_m3": -0.21, "anisotropy_energy_meV_per_magnetic_atom": -0.029, "easy_plane_at_right_angles_to": "c", "direction_is_clear_of_the_k_point_error": true, "spin_magnetisation_T": 0.15, "orbital_moments_μB": {"spins along c": {"La": -0.004, "Ni1": 0.018, "Ni2": 0.027}, "spins along a": {"La": -0.005, "Ni1": 0.027, "Ni2": 0.027}}}, "structure": {"cell": {"a": 5.003, "c": 3.935}, "sites": [["La", "1a", 0, 0, 0], ["Ni", "1c", "1/3", "2/3", 0], ["Ni", "3k", 0.4993, 0.5007, 0.5], ["Cu", "1e", "2/3", "1/3", 0]], "relaxed_in": "r²SCAN", "starting_structure": "a calculated one from the Materials Project"}, "ground_state": {"method": "r²SCAN", "program": "dft", "energy_above_hull_meV_per_atom": 2, "magnetic_order": "ferromagnetic"}, "notes_on_the_results": {"notes": ["Spin–orbit coupling is added to the collinear state by second variation. In r²SCAN the spin moments within atomic spheres are La −0.06, Ni1 0.35, Ni2 0.34 μB.", "The spins lie in the plane at right angles to c. Along c they cost 0.0286 meV per magnetic atom more, so K = −0.215 MJ/m³, to within about 0.037 from the k-points and how they are summed.", "In meV per magnetic atom, the energy along a less that along c is made of −0.0208 from spin–orbit coupling in second variation with smearing, −0.0080 from removing the smearing and +0.0002 from the dipolar fields between the atoms (without a sample's shape). Half the change in each element's spin–orbit energy is La −0.0018, Ni −0.0208, Cu +0.0024. That splits what two elements cause together equally between them, and would add up to the first part if second order were exact.", "Orbital moments are means over a site's atoms, projected on orthogonalised (Löwdin) atomic orbitals, in second variation, and positive where parallel to the atom's spin.", "The anisotropy field 2|K|/M would be 3.67 T, but no field, magnetic hardness or energy product is given as a value where μ₀M is under 0.2 T.", "The dipolar part is summed over the spin density of the run without spin–orbit coupling. It leaves out each atom's field on itself, taking an atom to be all the points that lie nearest to it. With touching spheres as the atoms, it would be +0.0003 meV per magnetic atom, in place of +0.0002.", "In its projected form, r²SCAN sees the spin density only along the direction that is being tested, so a tilt of the spins away from that direction has no exchange field. Symmetry lets the spins cant when they lie along some of these directions. The projected form leaves out the energy of that canting, which can exceed the whole anisotropy, and reverse its sign.", "The finest k-mesh has 17,280 points. The directions' energies are summed on it by tetrahedra, which have no smearing but converge more slowly with the k-mesh. The density, the spin and orbital moments and the elements' shares have a Gaussian smearing of 0.1 eV. The PAW data and the cutoff, of 528 eV, are the defaults of the DFT code.", "The remaining notes are on the crystal's structure and ground state.", "DFT often gives a metal weak moments that the real one lacks, so this one's may not be real."]}, "run_times": {"this_property": ["r²SCAN single point (6 atoms, 640 k-points, spin-polarised): 43 s on 4 vCPUs (Intel Xeon).", "NumPy and SciPy, dipolar sum over the spin density: 5 s on 4 vCPUs (Intel Xeon).", "r²SCAN single point with force-theorem magnetic anisotropy, continued from the converged state, 2 runs (6 atoms, 640 k-points, spin-polarised): 5.0 min (5,120-point k-mesh for the non-self-consistent bands) and 11 min (17,280-point k-mesh for the non-self-consistent bands) on 4 vCPUs (Intel Xeon).", "Together these used 67 vCPU-minutes."]}}